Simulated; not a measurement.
{"series": "A molecule parts over two of the surface's atoms (the etchant: HF; the proton's relay: none; the surface: bare rutile GeO₂(110); the atoms to which its halves are drawn: Ge and O; the earlier steps' gas: HF)", "what_changes": "the number of earlier steps on that atom", "about": "These values are gathered from the members' own records, and the series may have further members that aren't given here. A pair of members is compared in the methods that have both. The methods disagree on it if two put it in opposite orders, each by more than any stated margin, and it's otherwise too close to tell if one is within that margin. Signs are counted likewise. A percentage is null where the mean size is within the margin. Agreement between methods doesn't show that they're right.", "quantities": [{"quantity": "the largest rise on the whole way from the reactants to the products, any desorption included, in eV", "methods_and_checks": ["Plane-wave PAW DFT on slabs in VASP 6.6.1, with no zero-point terms. A learned potential proposed the structures, r²SCAN+rVV10 converged them, and any other method is a single point on those. This sort of step hasn't been checked against measurements. Where 17 saddles from the same search were set against experiments, mostly for small molecules on silicon and metals, r²SCAN+rVV10's energy from the gas was off by 0.38 eV on average (70% of their mean size), and too low in 16. These checks, and any counts of repeated searches, are from calculations in our DFT code, another code. The quickest 26 of 28 steps that were searched afresh in both codes had the same sort of outcome, though in one a search found only a part of the path. Their r²SCAN+rVV10 barriers and other energies differed by a mean 0.018 eV (under 2%), and by at most 0.05 eV but for two reaction energies (0.13 and 0.28 eV), whose searches probably found different products. The other 2 weren't compared. RPBE has no dispersion term, so can put a state that dispersion binds, as it does a large adsorbed molecule, far too high. The methods' agreement is therefore also counted without it."], "members": [{"member": "0", "note": "No saddle was found. Its own record lists a doubt.", "r²SCAN+rVV10": 0.0}, {"member": "1", "note": "Other bonds changed too, so its value isn't this step's."}, {"member": "2", "note": "No path was found. In the surface after the step H150 lies 2.4 Å under Ge115, where it may not get directly from the gas."}, {"member": "3", "note": "No saddle was found. Its own record lists a doubt.", "r²SCAN+rVV10": 0.0}]}, {"quantity": "the reaction energy, in eV", "methods_and_checks": ["Plane-wave PAW DFT on slabs in VASP 6.6.1, with no zero-point terms. A learned potential proposed the structures, r²SCAN+rVV10 converged them, and any other method is a single point on those. This sort of step hasn't been checked against measurements. Where 17 saddles from the same search were set against experiments, mostly for small molecules on silicon and metals, r²SCAN+rVV10's energy from the gas was off by 0.38 eV on average (70% of their mean size), and too low in 16. These checks, and any counts of repeated searches, are from calculations in our DFT code, another code. The quickest 26 of 28 steps that were searched afresh in both codes had the same sort of outcome, though in one a search found only a part of the path. Their r²SCAN+rVV10 barriers and other energies differed by a mean 0.018 eV (under 2%), and by at most 0.05 eV but for two reaction energies (0.13 and 0.28 eV), whose searches probably found different products. The other 2 weren't compared. RPBE has no dispersion term, so can put a state that dispersion binds, as it does a large adsorbed molecule, far too high. The methods' agreement is therefore also counted without it."], "members": [{"member": "0", "note": "Its own record lists a doubt. Its path ends as F (on 1 Ge) + H (on 1 O).", "r²SCAN+rVV10": -1.96, "HSE06-D3(BJ)": -1.79, "rev-vdW-DF2": -1.65, "RPBE": -1.1}, {"member": "1", "note": "Other bonds changed too, so its value isn't this step's."}, {"member": "2", "note": "Other bonds changed too, so its value isn't this step's. In the surface after the step H150 lies 2.4 Å under Ge115, where it may not get directly from the gas."}, {"member": "3", "note": "Its own record lists a doubt. Its path ends as *GeF₃–F + H (on 1 O).", "r²SCAN+rVV10": -1.38, "HSE06-D3(BJ)": -1.12, "rev-vdW-DF2": -1.06, "RPBE": -0.44}], "agreement": {"margin": 0.03, "all methods but RPBE": {"on_each_member's_sign": {"agree": 2, "disagree": 0}, "on_each_pair's_order": {"agree": 1, "disagree": 0}}, "all methods": {"on_each_member's_sign": {"agree": 2, "disagree": 0}, "on_each_pair's_order": {"agree": 1, "disagree": 0}}, "HSE06-D3(BJ) against r²SCAN+rVV10": {"on_each_member's_sign": {"agree": 2, "disagree": 0}, "on_each_pair's_order": {"agree": 1, "disagree": 0}, "mean_difference": 0.215, "mean_absolute_difference_as_percent_of_the_mean_size": 12.9, "mean_absolute_difference_in_changes_between_members_as_percent_of_their_mean_size": 15.5}, "rev-vdW-DF2 against r²SCAN+rVV10": {"on_each_member's_sign": {"agree": 2, "disagree": 0}, "on_each_pair's_order": {"agree": 1, "disagree": 0}, "mean_difference": 0.315, "mean_absolute_difference_as_percent_of_the_mean_size": 18.9, "mean_absolute_difference_in_changes_between_members_as_percent_of_their_mean_size": 1.7}, "RPBE against r²SCAN+rVV10": {"on_each_member's_sign": {"agree": 2, "disagree": 0}, "on_each_pair's_order": {"agree": 1, "disagree": 0}, "mean_difference": 0.9, "mean_absolute_difference_as_percent_of_the_mean_size": 53.9, "mean_absolute_difference_in_changes_between_members_as_percent_of_their_mean_size": 13.8}}}, {"quantity": "the adsorption energy, in eV", "methods_and_checks": ["Plane-wave PAW DFT on slabs in VASP 6.6.1, with no zero-point terms. A learned potential proposed the structures, r²SCAN+rVV10 converged them, and any other method is a single point on those. This sort of step hasn't been checked against measurements. Where 17 saddles from the same search were set against experiments, mostly for small molecules on silicon and metals, r²SCAN+rVV10's energy from the gas was off by 0.38 eV on average (70% of their mean size), and too low in 16. These checks, and any counts of repeated searches, are from calculations in our DFT code, another code. The quickest 26 of 28 steps that were searched afresh in both codes had the same sort of outcome, though in one a search found only a part of the path. Their r²SCAN+rVV10 barriers and other energies differed by a mean 0.018 eV (under 2%), and by at most 0.05 eV but for two reaction energies (0.13 and 0.28 eV), whose searches probably found different products. The other 2 weren't compared. RPBE has no dispersion term, so can put a state that dispersion binds, as it does a large adsorbed molecule, far too high. The methods' agreement is therefore also counted without it."], "members": [{"member": "1", "note": "Its own record lists a doubt.", "r²SCAN+rVV10": -0.96, "HSE06-D3(BJ)": -0.78, "rev-vdW-DF2": -0.77, "RPBE": -0.25}, {"member": "3", "note": "Its own record lists a doubt.", "r²SCAN+rVV10": -0.59, "HSE06-D3(BJ)": -0.47, "rev-vdW-DF2": -0.45, "RPBE": -0.04}], "agreement": {"margin": 0.03, "all methods but RPBE": {"on_each_member's_sign": {"agree": 2, "disagree": 0}, "on_each_pair's_order": {"agree": 1, "disagree": 0}}, "all methods": {"on_each_member's_sign": {"agree": 2, "disagree": 0}, "on_each_pair's_order": {"agree": 1, "disagree": 0}}, "HSE06-D3(BJ) against r²SCAN+rVV10": {"on_each_member's_sign": {"agree": 2, "disagree": 0}, "on_each_pair's_order": {"agree": 1, "disagree": 0}, "mean_difference": 0.15, "mean_absolute_difference_as_percent_of_the_mean_size": 19.4, "mean_absolute_difference_in_changes_between_members_as_percent_of_their_mean_size": 16.2}, "rev-vdW-DF2 against r²SCAN+rVV10": {"on_each_member's_sign": {"agree": 2, "disagree": 0}, "on_each_pair's_order": {"agree": 1, "disagree": 0}, "mean_difference": 0.165, "mean_absolute_difference_as_percent_of_the_mean_size": 21.3, "mean_absolute_difference_in_changes_between_members_as_percent_of_their_mean_size": 13.5}, "RPBE against r²SCAN+rVV10": {"on_each_member's_sign": {"agree": 2, "disagree": 0}, "on_each_pair's_order": {"agree": 1, "disagree": 0}, "mean_difference": 0.63, "mean_absolute_difference_as_percent_of_the_mean_size": 81.3, "mean_absolute_difference_in_changes_between_members_as_percent_of_their_mean_size": 43.2}}}]}